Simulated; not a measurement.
{"title": "The resistivity that dilute H adds to NiSi", "method": "Plane-wave PAW DFT in our DFT code, at 570 eV with a Fermi–Dirac smearing of 0.1 eV. In a small cell of 64 sites, r²SCAN relaxed each defect from one or more shaken starts with no symmetry, and the lowest end was searched for lower electronic and magnetic states in each functional but LAK, which is run without spin, and only where r²SCAN finds no moment. A moment that gains under 0.01 eV is dropped. That form, and up to two within 0.2 eV of it, were then relaxed with their symmetry held in a large cell of 192 sites at the crystal's own lattice, which chose between them. The resistivity is that of a lone defect in the infinite metal, to all orders in the large cell's self-consistent potential (on 3×3×3 k-points), and is averaged over its equivalent sites and orientations. One at.% is one defect for each 100 of the crystal's atoms. At the Ni site, a separate search in that small cell began with the guest in holes beside the empty site, or in the place of an unlike neighbour that had moved onto it. A few of its lowest new ends were further starts, and were ranked in the large cell too. One is taken if it's lower by about 0.02 eV or more. PBEsol, RPBE and LAK take the same structure, scaled to their own volume of the crystal. It's the cold, dilute limit, with no phonons, clusters or Kondo effect, and with no spin–orbit coupling unless that is named.", "our tests": "In our r²SCAN tests on about ten symmetric defects in six good metals, a denser mesh or a smearing of 0.04 eV changed the resistivity by at most 2%, and a cell of half the size by at most 4% (or 5% for one very weak scatterer). On 28 impurities' places, about twice as many fresh starts of the same kinds found nothing lower by more than about 0.01 eV, but other kinds of start often did. The functionals' spread is no bound on the error. Every guest between the sites also had a separate search, which began with it in a host atom's place. That found a lower form for about one in twelve, all in compounds, and their records give that form or tell of it. About half of all the guests between the sites also had a wider search in VASP, which led to a form lower than ours for about 4% of them, so some of the rest probably have one too. Where H, B, C, N, O, F, P, S, Cl or Ar stands for a host atom, it was also searched from farther off that site. That found a lower form or pair at about one site in five, as their records say. Other guests had that search only in a few roomy hosts. About 600 of the searched sites also had a wider search in VASP, which led to a still lower form or pair at about 4% of them, so some of the rest probably have one too.", "lab check": "This method passed its lab check on elemental metals. The main method differed from the measured residual resistivities of 67 solutes and vacancies, in 12 elemental metals, by 30% on average, where our limit for passing is 35%. The 6 vacancies were off by a factor of 1.6 on average (5 too high), and the 12 solutes in cobalt by a factor of 1.6 on average (11 too low). The worst was a magnetic solute, too low by a factor of 4.9 in r²SCAN, but within a quarter in three other functionals. The main method differed from 6 less certain values, among them Ru's only two, by a factor of 2.3 on average. We found no measurement for Rh, Ir or a compound.", "host": {"formula": "NiSi", "structure": "MnP type", "space group": "Pnma (62)", "a, b and c in r²SCAN, Å": [5.112, 3.343, 5.573]}, "defects": [{"defect": "H between the sites", "the added resistivity in the dilute limit, in µΩ·cm per at.%, as a mean over directions": {"r²SCAN": 0.752, "PBEsol": 0.71, "RPBE": 0.732, "LAK": 0.78}, "the methods' range, as % of their mean": 9, "that resistivity along each axis, in r²SCAN": {"a": 0.63, "b": 0.794, "c": 0.83}, "that resistivity from the small cell, in r²SCAN": {"relaxed": 0.869}, "the relaxed defect, in r²SCAN": {"nearest atoms' distances from it, Å (and those of their sites in the perfect crystal)": ["1 Ni at 1.67 (1.66)", "2 Ni at 1.74 (1.74)", "1 Si at 1.90 (1.75)", "1 Si at 2.00 (1.90)"], "largest move of a host atom, Å": 0.15, "swelling of the crystal at a fixed number of sites, Å³, from the stress": 3.3, "Bader charge, e": -0.29, "host atoms' median Bader charges, e": {"Ni": -0.52, "Si": 0.52}}, "search": {"starts": 7, "of which ended in this form": 4, "next lowest ends, in r²SCAN": [{"eV higher, in the small cell": 0.25, "nearest atoms": {"Ni": 2, "Si": 2}, "shortest distance, Å": 1.59}, {"eV higher, in the small cell": 0.36, "nearest atoms": {"Ni": 2, "Si": 2}, "shortest distance, Å": 1.57}]}}, {"defect": "H bound to a vacancy on the Ni site", "the added resistivity in the dilute limit, in µΩ·cm per at.%, as a mean over directions": {"r²SCAN": 14.4, "PBEsol": 13.7, "RPBE": 14.0, "LAK": 14.9}, "the methods' range, as % of their mean": 8, "that resistivity along each axis, in r²SCAN": {"a": 12.8, "b": 11.6, "c": 18.9}, "that resistivity from the small cell, in r²SCAN": {"relaxed": 14.3, "with the host's atoms left on their sites": 10.6}, "the relaxed defect, in r²SCAN": {"nearest atoms' distances from it, Å (and those of their sites in the perfect crystal)": ["1 Ni at 1.55 (1.54)", "1 Si at 1.74 (1.80)"], "largest move of a host atom, Å": 0.12, "distance from the site's middle, Å": 1.17, "swelling of the crystal at a fixed number of sites, Å³, from the stress": -1.4, "Bader charge, e": -0.42, "host atoms' median Bader charges, e": {"Ni": -0.52, "Si": 0.52}}, "search": {"starts": 8, "of which ended in this form": 3, "next lowest ends, in r²SCAN": [{"eV higher, in the large cell": 0.0, "nearest atoms": {"Si": 1, "Ni": 2}, "shortest distance, Å": 1.7}, {"eV higher, in the large cell": 0.12, "nearest atoms": {"Si": 2}, "shortest distance, Å": 1.61}, {"eV higher, in the large cell": 0.14, "nearest atoms": {"Ni": 1, "Si": 2}, "shortest distance, Å": 1.55}]}, "doubts": ["Some of these results are doubtful; see the notes after them."], "notes_on_the_results": {"doubts": ["Another form lies within 0.04 eV, and may be the real one."]}}, {"defect": "H bound to a vacancy on the Si site", "the added resistivity in the dilute limit, in µΩ·cm per at.%, as a mean over directions": {"r²SCAN": 10.4, "PBEsol": 9.63, "RPBE": 10.1, "LAK": 11.1}, "the methods' range, as % of their mean": 14, "that resistivity along each axis, in r²SCAN": {"a": 7.46, "b": 11.4, "c": 12.4}, "that resistivity from the small cell, in r²SCAN": {"relaxed": 11.2, "with the host's atoms left on their sites": 13.1}, "the relaxed defect, in r²SCAN": {"nearest atoms' distances from it, Å (and those of their sites in the perfect crystal)": ["1 Ni at 1.64 (1.63)", "2 Ni at 1.80 (1.85)"], "largest move of a host atom, Å": 0.11, "distance from the site's middle, Å": 1.07, "swelling of the crystal at a fixed number of sites, Å³, from the stress": -4.2, "Bader charge, e": -0.25, "host atoms' median Bader charges, e": {"Ni": -0.52, "Si": 0.52}}, "search": {"starts": 7, "of which ended in this form": 3, "next lowest ends, in r²SCAN": [{"eV higher, in the small cell": 0.21, "nearest atoms": {"Ni": 2}, "shortest distance, Å": 1.6}, {"eV higher, in the small cell": 0.31, "nearest atoms": {"Ni": 2}, "shortest distance, Å": 1.62}]}}], "where it sits": {"about": "Each place's energy over the lowest one's, in eV, with any host atom that it replaces returned to the crystal. Vibrations are left out, and this doesn't say how much dissolves. The energies depend on the host's chemical potentials, and are given at the two outer bounds, where one of its own point defects costs nothing. A compound that forms a second phase first can stop an eV or more short of either. A functional is left out if those defects lack it, or if in it they would form by themselves. A place that is lowest at both bounds is lowest at any composition, and otherwise these don't settle it.", "at the bound that is rich in Ni": {"between the sites": {"r²SCAN": 0.77, "PBEsol": 0.5, "RPBE": 0.62}, "bound to a vacancy on the Ni site": {"r²SCAN": 2.64, "PBEsol": 2.37, "RPBE": 2.31}, "bound to a vacancy on the Si site": {"r²SCAN": 0.0, "PBEsol": 0.0, "RPBE": 0.0}}, "at the bound that is rich in Si": {"between the sites": {"r²SCAN": 0.23, "PBEsol": 0.19, "RPBE": 0.19}, "bound to a vacancy on the Ni site": {"r²SCAN": 0.0, "PBEsol": 0.0, "RPBE": 0.0}, "bound to a vacancy on the Si site": {"r²SCAN": 1.57, "PBEsol": 1.75, "RPBE": 1.44}}, "halfway between those": {"between the sites": {"r²SCAN": 0.0, "PBEsol": 0.0, "RPBE": 0.0}, "bound to a vacancy on the Ni site": {"r²SCAN": 0.82, "PBEsol": 0.85, "RPBE": 0.75}, "bound to a vacancy on the Si site": {"r²SCAN": 0.28, "PBEsol": 0.53, "RPBE": 0.32}}}, "series": ["The resistivity of H between the sites in conductors for wiring", "The resistivity of foreign atoms between the sites of NiSi", "The resistivity of H in place of an atom in conductors for wiring", "The resistivity of foreign atoms on the Ni site of NiSi", "The resistivity of foreign atoms on the Si site of NiSi"], "structures, in r²SCAN": {"crystal": {"primitive vectors, Å": [[0.0, -3.3428, 0.0], [-5.1118, 0.0, 0.0], [0.0, 0.0, -5.5733]], "atoms, Å": ["Ni -5.0729 -2.5071 -1.7332", "Ni -2.5949 -0.8357 -4.5198", "Ni -0.039 -0.8357 -3.8401", "Ni -2.517 -2.5071 -1.0535", "Si -4.1978 -2.5071 -5.1098", "Si -3.47 -0.8357 -2.3232", "Si -0.914 -0.8357 -0.4635", "Si -1.6419 -2.5071 -3.2501"], "supercell, in primitive vectors": [[-3, 2, 0], [-3, -2, 0], [3, 0, 2]]}, "H between the sites": {"place in the crystal, Å": [-0.106, -0.836, -2.185], "nearest atoms, from there": ["H 0 0 0", "Ni 0.091 0 -1.665", "Ni 0.132 1.673 0.456", "Ni 0.132 -1.673 0.456", "Si 1.888 0 -0.187", "Si -0.848 0 1.807", "Si -1.562 1.699 -1.079", "Si -1.562 -1.699 -1.079", "Ni -2.413 1.671 1.133", "Ni -2.413 -1.671 1.133", "Si 1.022 1.664 2.655", "Si 1.022 -1.664 2.655", "Si -3.358 0 -0.141", "Ni 2.695 1.668 1.124", "Ni 2.695 -1.668 1.124", "Ni -2.478 0 -2.332", "Ni 2.633 0 -2.352", "Si 1.027 1.682 -2.936", "Si 1.027 -1.682 -2.936", "Ni 0.065 -3.339 -1.656", "Ni 0.065 3.339 -1.656", "Si 1.747 3.345 -0.141", "Si 1.747 -3.345 -0.141", "Si -0.814 -3.349 1.726", "Si -0.814 3.349 1.726", "Ni 0.064 0 3.94", "Si -0.81 0 -3.864"]}, "H bound to a vacancy on the Ni site": {"place in the crystal, Å": [-5.073, -2.507, -1.733], "nearest atoms, from there": ["H -0.082 0.627 -0.982", "Si -1.63 -0.025 -1.433", "Si -0.95 -1.562 1.223", "Si 0.847 0.011 2.076", "Si -0.955 1.599 1.277", "Si 1.576 -1.665 -0.556", "Si 1.626 1.682 -0.551", "Ni 2.575 0.001 0.665", "Ni -2.573 0.005 0.678", "Ni -0.055 1.685 -2.111", "Ni -0.081 -1.742 -2.138", "Ni -0.012 -3.277 0.017", "Ni -0.001 3.295 0.02", "Si 0.871 -0.025 -3.391", "Si 3.414 -0.002 -1.506", "Ni -0.077 -1.641 3.451", "Ni -0.077 1.653 3.471", "Si -3.496 1.672 -0.593", "Si -3.517 -1.681 -0.572", "Si -1.682 3.344 -1.514", "Si -1.695 -3.344 -1.511", "Ni 2.463 -1.666 -2.775", "Ni 2.465 1.664 -2.776", "Ni 2.475 -1.659 2.775", "Ni 2.48 1.665 2.779", "Si 0.869 -3.336 2.21", "Si 0.874 3.34 2.216"]}, "H bound to a vacancy on the Si site": {"place in the crystal, Å": [-4.198, -2.507, -5.11], "nearest atoms, from there": ["H 1.066 0 -0.006", "Ni 1.68 0 -1.523", "Ni 1.604 -1.615 0.588", "Ni 1.604 1.615 0.588", "Ni -1.014 1.708 1.31", "Ni -1.014 -1.708 1.31", "Ni -0.908 0 -2.259", "Si -1.752 -1.609 -0.888", "Si -1.752 1.609 -0.888", "Si -2.534 0 1.837", "Si 2.559 0 1.9", "Si 0.006 -3.273 0.01", "Si 0.006 3.273 0.01", "Si 0.694 1.642 -2.761", "Si 0.694 -1.642 -2.761", "Si 0.703 -1.653 2.756", "Si 0.703 1.653 2.756", "Ni -0.881 0 3.371", "Ni -3.414 0 -1.521", "Si 3.291 1.667 -0.932", "Si 3.291 -1.667 -0.932", "Ni -3.507 1.672 0.585", "Ni -3.507 -1.672 0.585", "Ni 1.678 3.318 -1.516", "Ni 1.678 -3.318 -1.516", "Ni -0.876 3.34 -2.197", "Ni -0.876 -3.34 -2.197"]}}, "run_times": ["r²SCAN relaxation of the perfect crystal in our DFT code (8 atoms): 19 s on 8 vCPUs (AMD EPYC).", "r²SCAN relaxations from several starts, without symmetry, in our DFT code, 4 runs (64 to 65 atoms): 376 to 2,347 s each on 16 vCPUs (AMD EPYC).", "r²SCAN search for lower electronic states in our DFT code, 3 runs (64 to 65 atoms): 400 to 487 s each on 16 vCPUs (AMD EPYC).", "PBEsol stresses of the perfect crystal, for its volume, in our DFT code (8 atoms): 35 s on 8 vCPUs (AMD EPYC).", "PBEsol search for lower electronic states in our DFT code, 3 runs (64 to 65 atoms): 178 to 277 s each on 16 vCPUs (AMD EPYC).", "RPBE stresses of the perfect crystal, for its volume, in our DFT code (8 atoms): 35 s on 8 vCPUs (AMD EPYC).", "RPBE search for lower electronic states in our DFT code, 3 runs (64 to 65 atoms): 201 to 232 s each on 16 vCPUs (AMD EPYC).", "r²SCAN relaxation in our DFT code, 6 runs (192 to 193 atoms): 311 to 871 s each on 16 vCPUs (AMD EPYC, Intel Xeon).", "r²SCAN residual resistivity in our DFT code, 8 runs (64 to 193 atoms): 131 to 724 s each on 16 vCPUs (AMD EPYC).", "PBEsol residual resistivity in our DFT code, 3 runs (192 to 193 atoms): 302 to 445 s each on 16 vCPUs (AMD EPYC).", "RPBE residual resistivity in our DFT code, 3 runs (192 to 193 atoms): 370 to 397 s each on 16 vCPUs (AMD EPYC).", "LAK stresses of the perfect crystal, for its volume, in our DFT code (8 atoms): 39 s on 8 vCPUs (AMD EPYC).", "LAK residual resistivity in our DFT code, 3 runs (192 to 193 atoms): 528 to 701 s each on 16 vCPUs (AMD EPYC).", "r²SCAN single point on the perfect supercell in our DFT code, 2 runs (64 to 192 atoms): 13 to 29 s each on 16 vCPUs (AMD EPYC).", "PBEsol single point on the perfect supercell in our DFT code (192 atoms): 24 s on 16 vCPUs (AMD EPYC).", "RPBE single point on the perfect supercell in our DFT code (192 atoms): 25 s on 16 vCPUs (AMD EPYC).", "r²SCAN stresses of the perfect crystal, for its volume, in our DFT code (8 atoms): 59 s on 8 vCPUs (AMD EPYC)."]}